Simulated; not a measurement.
{"formula": "C10H13Br2N", "space_group": "Fdd2", "property": "Bader charges", "method": {"name": "r²SCAN+rVV10, with Bader's analysis of the density", "program": "our DFT code", "known_error": "In our tests on over 100 crystals, our DFT code's and VASP's mean charges of an element differed by 0.01 e in the median, and by about 0.3 e at most, in perchlorates, where our DFT code's match a calculation with all the electrons."}, "notes": ["Sites are numbered by element in the order of the structure's list, and are given only where an element's atoms differ by 0.05 e or more.", "A Bader charge is not an oxidation state: in a salt it's usually smaller, and in an alloy it also counts how the atoms share the space.", "Our own script averages the atoms' charges, and gives any maximum of the density on a bond between two like atoms of a non-metal or metalloid to those atoms.", "The remaining notes are on the crystal's structure and ground state.", "In a crystal of molecules, the gap in r²SCAN+rVV10 was typically 35 to 45% narrower than by G₀W₀ in our tests."], "structure": {"cell": {"a": 13.238, "b": 13.664, "c": 11.957}, "sites": [["C", "8a", 0, 0, 0], ["C", "8a", 0, 0, 0.2368], ["C", "16b", 0.0708, 0.0544, 0.0595], ["C", "16b", 0.0725, 0.0536, 0.1756], ["C", "16b", 0.0721, 0.2357, 0.6664], ["C", "16b", 0.0813, 0.0447, 0.4151], ["H", "8a", 0, 0, 0.9095], ["H", "16b", 0.0155, 0.2688, 0.7204], ["H", "16b", 0.0406, 0.2228, 0.5836], ["H", "16b", 0.0552, 0.0552, 0.5006], ["H", "16b", 0.0994, 0.1177, 0.3826], ["H", "16b", 0.1263, 0.0982, 0.0152], ["H", "16b", 0.13, 0.0959, 0.218], ["N", "8a", 0, 0, 0.3521], ["Br", "16b", 0.0959, 0.1037, 0.7278]], "relaxed_in": "r²SCAN+rVV10", "starting_structure": "a measured one from the Crystallography Open Database"}, "values": {"mean_charges_e": {"C": 0.08, "H": 0.06, "N": -1.27, "Br": -0.19}, "charges_of_unlike_sites_e": {"C1": -0.06, "C2": 0.42, "C3": -0.06, "C4": -0.06, "C5": -0.04, "C6": 0.4}, "mean_basin_volumes_Å3": {"C": 9.9, "H": 6.3, "N": 10.7, "Br": 37.7}}, "ground_state": {"method": "r²SCAN+rVV10", "program": "our DFT code", "energy_above_hull_meV_per_atom": 186, "magnetic_order": "none"}, "notes_on_the_results": {"notes": ["The remaining notes are on the crystal's structure and ground state.", "Its volume ends 7% smaller than in the measured structure from which it began. The calculation leaves out thermal and zero-point expansion."]}, "run_times": {"this_property": ["Our DFT code, r²SCAN+rVV10 single point with Bader charges (52 atoms, 75 k-points): 21 s on 16 vCPUs (Intel Xeon)."]}}